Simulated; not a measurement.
{"formula": "Cu3Al", "space_group": "Pmmm", "property": "orbital make-up of the electronic states", "method": {"name": "r²SCAN, with Löwdin's projections of the states", "program": "our DFT code", "known_error": "In our tests on 61 crystals, our DFT code and VASP agreed within 0.05 eV on a centre and 1 point on a share nine times in ten, but another choice of orbitals often changes a share by 10 to 60% of itself, and typically moves a centre by 0.1 eV, or by 0.3 for an early metal's d and 0.7 for a metal's p."}, "notes": ["Our DFT code projects the states on free atoms' orbitals, made orthogonal by Löwdin's method, and our own script averages over energy, so counts and shares are approximate.", "A shell's centre is the mean energy of the middle 80% of its filled states, over all its element's atoms, and its marks are the means around their 10% and 90% points. Its count includes its share of the bonds, so a formally empty shell has one too.", "Energies are from the Fermi level, and states are counted down to −12 eV, or −17 for Al 3p. A shell may have gaps between its marks, so its centre is a mean and needn't be a level. Weight in a distant band can pull a mark far out, and the centre too.", "Densities of states are of both spins, and are converged to about 5%, except beside narrow peaks and in dips. Those at the Fermi level are averaged over about 0.1 eV, so beside a steep edge they take in its tail."], "caution": "Some of these results are doubtful; see the notes after them.", "structure": {"cell": {"a": 2.763, "b": 3.294, "c": 5.334}, "sites": [["Cu", "1a", 0, 0, 0], ["Cu", "2t", 0.5, 0.5, 0.2447], ["Al", "1c", 0, 0, 0.5]], "relaxed_in": "r²SCAN", "starting_structure": "a calculated one from the Alexandria database"}, "values": {"filled_shells": {"Cu 3d": {"electrons_per_atom": 9.8, "centre_eV": -3.45, "lower_mark_eV": -4.8, "upper_mark_eV": -2.2}, "Al 3p": {"electrons_per_atom": 2.7, "centre_eV": -4.38, "lower_mark_eV": -8.2, "upper_mark_eV": -0.8}}, "states_at_the_fermi_level_per_eV_per_atom": 0.27, "mean_states_per_eV_per_atom_in_ranges_from_the_fermi_level": {"−1.5 to 0 eV": 0.34, "−0.3 to 0 eV": 0.29, "0 to 0.3 eV": 0.27, "0 to 1.5 eV": 0.24}, "shares_at_the_fermi_level_percent": {"Al 3p": 30, "Cu 3d": 25, "the rest": 46}, "states_at_the_fermi_level_per_eV_per_atom_of_its_element": {"Cu 3d": 0.089, "Al 3p": 0.32}}, "ground_state": {"method": "r²SCAN", "program": "our DFT code", "energy_above_hull_meV_per_atom": 52, "magnetic_order": "none"}, "notes_on_the_results": {"notes": ["Within 1.5 eV of the Fermi level the density of states, per eV and atom and averaged over about 0.1 eV, is highest (0.43) at the lower end of that range. Within 1.5 eV of the Fermi level it is lowest (0.18) at the upper end of that range.", "The rest of the states lies in shells that aren't named, such as most elements' outer s, or in no orbital, as between the atoms. At the Fermi level it is so large that the named shells are a poor description. Most metals' empty p shells aren't projected on, so their neighbours' counts and shares take in part of that weight.", "The remaining notes are on the crystal's structure and ground state.", "The crystal lies 52 meV per atom above another structure of this formula, one from the Materials Project in space group Pmmn."]}, "run_times": {"this_property": ["Our DFT code, r²SCAN single point with density of states (4 atoms, 1,001 k-points, 5,760-point k-mesh for the density of states): 27 s on 4 vCPUs (AMD EPYC)."]}}